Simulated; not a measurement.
{"material": "amorphous Hf₇₄Si₂₆ oxynitride with 11% N", "nominal_atomic_percent": {"Hf": 25.55, "N": 7.2, "O": 58.27, "Si": 8.98}, "how_its_cells_were_made": "The learned potential PET-MAD-S 1.6 cooled 6 melts of about 100 atoms (starting temperature 4100 to 4500 K) at 90 to 280 K/ps, with its pressure corrected to DFT's, to 45% of their starting temperature, and then to 300 K in a few ps. VASP, in r²SCAN+rVV10 without spin, then relaxed each glass's atoms and volume at 0 K. Springs kept the hot anions from pairing. So fast a quench leaves more disorder than a real glass has, and the composition may really crystallise or unmix.", "cell": "Number 5 of 6. One cell's values scatter about the glass's.", "atoms_in_the_cell": {"Hf": 26, "N": 8, "O": 58, "Si": 9}, "structure": {"method": "A learned potential's quench, last relaxed in r²SCAN+rVV10 by our DFT code.", "cubic_cell_side_angstrom": 10.757, "positions_angstrom": {"Hf": [[5.65, 3.88, 4.41], [5.46, 1.54, 6.74], [6.94, 5.25, 1.76], [8.69, 2.66, 5.3], [6.81, 9.43, 6.17], [5.15, 0.17, 3.49], [3.74, 7.71, 8.88], [7.68, 1.36, 9.06], [3.63, 4.66, 10.35], [3.9, 7.75, 1.69], [10.24, 0.17, 7.03], [6.58, 10.11, 0.63], [1.73, 2.23, 10.1], [9.1, 10.32, 3.96], [1.53, 1.59, 4.2], [0.29, 4.85, 2.2], [7.93, 2.15, 1.71], [1.44, 9.73, 9.36], [6.49, 4.44, 9.06], [1.29, 7.74, 3.56], [7.0, 6.23, 5.89], [3.19, 4.11, 7.08], [9.51, 8.08, 1.49], [6.72, 7.95, 3.28], [3.6, 6.9, 5.43], [0.83, 7.18, 7.42]], "N": [[8.45, 0.65, 0.4], [1.15, 0.94, 8.43], [9.14, 4.27, 1.55], [5.2, 9.32, 2.22], [3.28, 2.9, 0.57], [10.75, 9.6, 0.36], [4.95, 10.55, 5.66], [7.93, 3.19, 10.19]], "O": [[6.71, 3.49, 2.64], [0.02, 2.91, 0.03], [9.76, 7.28, 8.27], [7.71, 6.48, 9.85], [5.54, 7.82, 5.15], [1.97, 0.38, 0.28], [5.79, 8.56, 10.03], [6.6, 2.05, 5.02], [9.06, 1.89, 7.08], [5.63, 6.84, 1.81], [2.29, 4.88, 5.34], [1.54, 3.15, 2.88], [3.06, 9.0, 4.43], [2.23, 4.99, 1.42], [8.84, 9.93, 5.94], [0.09, 5.39, 6.7], [0.7, 0.43, 2.68], [5.48, 6.47, 8.64], [10.35, 8.81, 3.3], [1.46, 7.48, 5.52], [7.12, 8.0, 7.62], [6.87, 0.2, 7.45], [3.6, 6.75, 10.7], [6.46, 5.77, 3.79], [1.68, 7.68, 9.18], [0.31, 6.8, 1.73], [7.67, 4.34, 5.37], [3.64, 8.52, 6.87], [9.87, 5.05, 9.65], [5.66, 4.73, 0.16], [4.42, 3.04, 5.83], [8.34, 8.86, 10.6], [1.86, 2.52, 6.27], [7.0, 10.04, 4.22], [3.33, 1.07, 3.63], [6.12, 0.59, 9.96], [7.92, 5.33, 7.71], [6.57, 2.74, 7.97], [9.29, 10.64, 8.87], [2.18, 3.87, 8.98], [3.36, 9.59, 9.35], [4.57, 4.17, 8.61], [7.98, 7.66, 4.97], [8.12, 9.37, 2.3], [0.56, 9.25, 7.52], [4.12, 3.91, 3.1], [2.89, 6.22, 7.44], [3.15, 6.81, 3.32], [8.78, 1.55, 3.46], [8.16, 6.83, 2.14], [10.57, 3.49, 4.82], [0.33, 5.8, 3.97], [5.01, 5.42, 5.9], [2.3, 0.08, 6.12], [2.09, 8.98, 1.9], [3.72, 1.63, 7.88], [6.3, 0.97, 2.02], [10.63, 0.68, 5.1]], "Si": [[8.95, 6.04, 8.77], [9.41, 3.84, 10.66], [6.63, 7.54, 9.12], [2.29, 1.28, 7.25], [1.2, 10.29, 1.44], [9.3, 10.19, 10.44], [3.5, 9.75, 5.78], [2.94, 3.6, 2.07], [0.64, 4.84, 5.3]]}}, "density": {"method": "The volume that VASP's r²SCAN+rVV10 gave after the learned potential's quench.", "known_error": "It was 4% from the measured density (root mean square) in 45 oxide glasses and dense films.", "g_per_cm3": 7.92}, "thermal_conductivity": {"method": "Calculated by the harmonic theory of Allen and Feldman, in r²SCAN+rVV10 without spin, by our plane-wave PAW DFT code. That relaxed the cell's atoms again at its volume, to 0.003 eV/Å, and found its force constants by perturbation theory, at 500 eV and Γ. They were interpolated to 4×4×4 wavevectors, with the long-ranged forces of the Born charges. A mode's diffusivity sums its couplings to the others by the heat flux, and we gave that sum's delta function a Gaussian's standard deviation of 1.2 meV, which is four spacings of the lower half of the modes. The modes have Bose–Einstein statistics, and the structure is frozen at every temperature. Anharmonicity, the long free paths of sound waves, any electrons' heat and a film's interfaces are left out.", "known_error": "It usually reads low, and it failed its check on films. For about 55 bulk oxide glasses at room temperature, it gave a median 0.8 of the measured value, and 0.65 to 1.1 for eight in ten. About a quarter of those were measured as diffusivities, which we multiplied by our own heat capacities. For 19 oxide and nitride films the median was 0.8 too, but that range was 0.5 to 1.6, and it predicted the changes between one laboratory's films no better than assuming none. In–Zn and In–Ga–Zn oxides read 0.45 to 0.75, and no oxide of Hf or Zr could be checked. Other temperatures are nearly unchecked, and the cold values can be much lower still, as Si₃N₄'s was at 100 K.", "at_300_k_w_per_m_k": 0.735, "along_x_y_and_z_at_300_k_w_per_m_k": [0.696, 0.814, 0.696], "by_temperature_w_per_m_k": {"100 K": 0.358, "150 K": 0.495, "200 K": 0.6, "250 K": 0.678, "300 K": 0.735, "400 K": 0.81, "500 K": 0.854, "600 K": 0.881}}, "dielectric_response": {"method": "Perturbation theory in r²SCAN+rVV10 by our DFT code, on a shifted 2×2×2 mesh, with the ions' part from the harmonic modes at Γ. One soft mode can dominate that part in a cell.", "known_error": "These weren't themselves checked against measurements. In 356 oxide cells both constants were a median 2% above those of a method in VASP, whose static constant erred by about 25% against measured oxides. That one was 1.6 to 1.8 times too high for five of nine films with much La or Zr, and only 0.4 to 0.6 of the four highest measured constants, those of Nb₂O₅, SrTa₂O₆, LaLuO₃ and a bismuth borate.", "electronic_dielectric_constant": 4.16, "static_dielectric_constant": 15.4, "mean_born_charges_e": {"Hf": 4.85, "N": -2.75, "O": -2.32, "Si": 3.36}}, "notes_on_the_results": {"remarks": ["1 of the 6 melts showed Bragg peaks at first, and ended amorphous only when cooled again, faster."]}, "run_times": ["r²SCAN+rVV10 relaxation, perturbation theory with a field and Allen–Feldman sums in our DFT code (101 atoms): 822 s on 16 vCPUs (AMD EPYC)."]}